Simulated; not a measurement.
{"formula": "CaY2Au4Al", "space_group": "R-3m", "property": "relaxed structure and formation energy", "method": {"name": "r²SCAN", "program": "our DFT code", "known_error": "On alloys and other crystals with few anions or none in our tests, it missed measured formation enthalpies by 0.05 eV per atom and volumes by 1.5% on average. Its competing phases and elements may have used any of our builds. Put on one zero, their energies agreed within 0.13 meV per atom in nine of ten, but about one magnetic run in fifty ended in another state."}, "notes": ["A learned potential took the relaxation's first steps, and DFT finished it. No distortion of lower symmetry was looked for, except any that an order of spins or orbitals brings, so the crystal may be unstable against one.", "The values with spin–orbit coupling rest on a further run, with no atom moved. All the others leave it out. In our tests on six compounds, our DFT code and VASP differed by 0.01 eV per atom on average in the coupling's effect on the formation energy.", "The hull is built from a list of measured and predicted phases of these elements, in the same method. Most of those were relaxed by a learned potential and then loosely by DFT, which in a few left the potential's cell as it was.", "In our tests the cohesive energies of 22 transition metals missed by 0.4 eV per atom on average, and a compound carries its elements' errors in proportion.", "The states at the Fermi level are averaged over about 0.1 eV.", "A label such as Au1 counts that element's sites, in the structure's order.", "The formation energy is relative to fcc Ca, hcp Y (ferromagnetic in r²SCAN, unlike the real metal; the moments lower that metal by about 40 meV per Y atom), fcc Au and fcc Al.", "Our list of phases has no other structure of this formula, so none was compared."], "values": {"formation_energy_eV_per_atom": -0.8, "energy_above_hull_meV_per_atom": 92, "cohesive_energy_eV_per_atom": 4.25, "band_gap_eV": 0.0, "states_at_fermi_level_per_eV_per_atom": 0.47, "unenhanced_sommerfeld_coefficient_mJ_per_K2_per_mol_of_atoms": 1.11, "density_g_per_cm3": 10.02, "volume_Å3_per_atom": 21.39, "magnetic_order": "none", "formation_energy_with_spin_orbit_eV_per_atom": -0.818, "band_gap_with_spin_orbit_eV": 0.0, "states_at_fermi_level_with_spin_orbit_per_eV_per_atom": 0.47, "dimensions_of_bonding": 3, "is_polar": false, "nearest_neighbours_Å": {"Au–Al": 2.73, "Y–Au": 2.96, "Ca–Au": 3.03}, "neighbours": {"Ca": "8 Au (2 at 3.03 and 6 at 3.14 Å) and 6 Y at 3.57 Å", "Y": "8 Au (4 at 2.96, 3 at 2.98 and 1 at 3.49 Å), 3 Al at 3.43 Å and 3 Ca at 3.57 Å", "Au1": "4 Y (1 at 2.96 and 3 at 2.98 Å), 3 Al at 3.03 Å, 1 Ca at 3.03 Å and 3 Au at 3.31 Å", "Au2": "1 Al at 2.73 Å, 4 Y (3 at 2.96 and 1 at 3.49 Å), 3 Ca at 3.14 Å and 3 Au at 3.31 Å", "Al": "8 Au (2 at 2.73 and 6 at 3.03 Å) and 6 Y at 3.43 Å"}, "lowest_mixture_of_other_formulas": [{"formula": "Y3Au5Al", "space_group": "Cmcm", "share_of_atoms": 0.562, "formation_energy_eV_per_atom": -0.912, "structure_is_by_analogy": true}, {"formula": "CaAu", "space_group": "P2_1/m", "share_of_atoms": 0.25, "formation_energy_eV_per_atom": -0.853, "structure_is_by_analogy": true}, {"formula": "YAuAl", "space_group": "Pnma", "share_of_atoms": 0.188, "formation_energy_eV_per_atom": -0.885, "structure_is_from": "the Materials Project"}], "energy_above_that_mixture_meV_per_atom": 92}, "structure": {"cell": {"a": 4.925, "c": 24.443}, "sites": [["Ca", "3a", 0, 0, 0], ["Y", "6c", 0, 0, 0.2453], ["Au", "6c", 0, 0, 0.1241], ["Au", "6c", 0, 0, 0.3881], ["Al", "3b", 0, 0, 0.5]], "relaxed_in": "r²SCAN", "before_relaxation": {"source": "a calculated one from the Alexandria database", "space_group": "R-3m", "cell": {"a": 4.965, "c": 24.5}, "sites": [["Ca", "3a", 0, 0, 0], ["Y", "6c", 0, 0, 0.2453], ["Au", "6c", 0, 0, 0.1246], ["Au", "6c", 0, 0, 0.3844], ["Al", "3b", 0, 0, 0.5]]}}, "notes_on_the_results": {"notes": ["No lower state came from starting with parallel or opposed spins."]}, "run_times": {"relaxation_and_ground_state": ["The learned potential PET-MAD, first guess at the structure, which DFT may not use (8 atoms): 16 s on 4 vCPUs (AMD EPYC).", "Our DFT code, r²SCAN single point, 10 runs: from 8 s (8 atoms, 196 k-points, light settings) to 38 s (16 atoms, 98 k-points, spin-polarised, light settings) on 4 vCPUs (Intel Xeon), summing to 2.8 min.", "Our DFT code, r²SCAN single point, 2 runs (16 atoms, 128 k-points, spin-polarised, light settings): 18 to 24 s each on 16 vCPUs.", "Our DFT code, r²SCAN relaxation (8 atoms, 256 k-points, 5 steps): 8 s on 16 vCPUs (AMD EPYC).", "Our DFT code, r²SCAN single point with band energies (8 atoms, 256 k-points, bands at 150 k-points): 16 s on 16 vCPUs (Intel Xeon).", "Our DFT code, r²SCAN single point with density of states (8 atoms, 108 k-points, 864-point k-mesh for the density of states): 20 s on 4 vCPUs (Intel Xeon).", "Our DFT code, r²SCAN+SOC single point with density of states (8 atoms, 108 k-points, 864-point k-mesh for the density of states): 13 s on 16 vCPUs (AMD EPYC).", "Together these used 35 vCPU-minutes."]}}